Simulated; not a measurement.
{"formula": "Gd2Re2C3", "space_group": "C2/m", "property": "Mössbauer parameters", "of": {"nucleus": "155Gd"}, "method": {"name": "r²SCAN", "program": "dft", "known_error": "In our tests its isomer shifts missed 17 measured ones by 0.02 mm/s on average, of a range of 0.7."}, "notes": ["The parameters are for atoms at rest. Velocities are for the γ ray of 86.5 keV. The coupling is eQVzz, for the ground level's tabulated quadrupole moment Q of +1270 mb (Stone, IAEA, INDC(NDS)-0833, 2021).", "The isomer shift is against a source in SmPd₃, from the density at the nucleus by a straight line that is fitted to the measured shifts of 17 sites. Thirteen of those sites are in closely related silicides, and none is in an oxide. In our tests on three metals, Vzz was 0.4 to 1.6 times the measured one.", "Spin–orbit coupling is left out, which can move the gradients at and beside Gd and Re. In our tests it moved some heavy elements' by next to nothing, and Bi's in Bi₂Se₃ by over half.", "The gradients are those of the magnetic state, whose order, uneven filling of the orbitals or slight distortion can give a site a gradient or an asymmetry that the structure's symmetry forbids.", "The remaining notes are on the crystal's structure and ground state.", "r²SCAN can choose the wrong magnetic order in a metal."], "values": {"sites": {"Gd": {"isomer_shift_mm_per_s": 0.47, "quadrupole_coupling_mm_per_s": -4.62, "Vzz_1e21_V_per_m2": -10.5, "asymmetry": 0.22, "Vzz_axis": "at 88° to its shortest bond (to C)"}}}, "structure": {"cell": {"a": 11.878, "b": 3.31, "c": 5.734, "beta": 115.34}, "sites": [["Gd", "4i", 0.3924, 0, 0.1885], ["Re", "4i", 0.1579, 0, 0.3204], ["C", "2a", 0, 0, 0], ["C", "4i", 0.2498, 0, 0.7308]], "relaxed_in": "r²SCAN", "starting_structure": "a guess, made by putting other elements into another crystal's structure, and relaxing or resizing it with learned potentials"}, "ground_state": {"method": "r²SCAN", "program": "dft", "energy_above_hull_meV_per_atom": 0, "magnetic_order": "antiferromagnetic"}, "notes_on_the_results": {"notes": ["No hyperfine field is given, since in our tests at Eu and Gd its contact part was 3 to 8 times the whole measured field."]}, "run_times": {"this_property": ["r²SCAN single point with electric field gradients, 2 runs (14 atoms, spin-polarised): 45 s (540 k-points) and 80 s (960 k-points) on 16 vCPUs (AMD EPYC)."]}}